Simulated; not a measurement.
{"formula": "TaFe4Pt", "space_group": "F-43m", "property": "magnetocrystalline anisotropy and orbital moments", "method": {"name": "r²SCAN with spin–orbit coupling, by second variation with a local stand-in for r²SCAN's exchange–correlation kernel in the spins' response", "program": "dft", "known_error": "We haven't tested its orbital moments against measurements."}, "notes": ["Orbital moments are means over a site's atoms, within atomic spheres, in second variation, and positive where parallel to the atom's spin.", "The finest k-mesh has 512 points, with 55 empty bands and a smearing of 0.1 eV.", "The remaining notes are on the crystal's structure and ground state.", "r²SCAN puts the magnetic metals Cr, Fe and Co too low in energy beside many of their compounds, so one that has been made can seem unstable, most of all where that element is among its competing phases.", "r²SCAN can give a metal moments that are too large, or that the real one lacks, and can choose the wrong order."], "structure": {"cell": {"a": 6.785}, "sites": [["Ta", "4a", 0, 0, 0], ["Fe", "16e", 0.6259, 0.6259, 0.6259], ["Pt", "4c", 0.25, 0.25, 0.25]], "relaxed_in": "r²SCAN", "starting_structure": "a calculated one from the Alexandria database"}, "values": {"anisotropy_constant_MJ_per_m3": null, "spin_magnetisation_T": 1.37, "orbital_moments_μB": {"spins along a": {"Ta": -0.065, "Fe": 0.069, "Pt": 0.087}}}, "ground_state": {"method": "r²SCAN", "program": "dft", "energy_above_hull_meV_per_atom": 28, "magnetic_order": "ferrimagnetic"}, "notes_on_the_results": {"notes": ["Spin–orbit coupling is added to the collinear state by second variation. In r²SCAN the spin moments within atomic spheres are Ta −0.63, Fe 2.56, Pt 0.25 μB.", "The crystal and its order are cubic, so to second order in the coupling no direction is favoured. The fourth-order constant that is left isn't calculated. In a metal it is usually some hundredths of a MJ/m³, but can be much more where an atom has a large orbital moment."]}, "run_times": {"this_property": ["r²SCAN single point with force-theorem magnetic anisotropy (6 atoms, 8×8×8 k-mesh, spin-polarised): 33 s on 4 vCPUs (AMD EPYC)."]}}